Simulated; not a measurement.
{"material": "amorphous SiO₂/largely crystalline HfO₂ with an oxide layer of 50% Nb and 50% Tm, at 10.9×10¹⁴ cations/cm²", "family": "thinner and thicker dipole layers between amorphous silica and largely crystalline hafnia", "design": {"dopant": "Nb", "codopant": "Tm", "share": 50, "cations": 12}, "added_cations_1e14_per_cm2": {"Nb": 5.44, "Tm": 5.44}, "method": "Learned potentials made this structure. NEP89 quenched the two films, and PET-MAD relaxed them, and then, with every mass set to 25 u, melted the middle of the stack at 5000 K, held it at 3200 K for 4.5 ps, cooled it to 1400 K in 9 ps and then to 100 K, and relaxed it. r²SCAN in our DFT code at 500 eV (PAW, Γ point, dipole correction) then relaxed it for up to 12 steps, towards 0.12 eV/Å. Atoms tagged 0 stayed where the potentials put them, and those tagged 2 moved as one body. The undoped stacks' and crystalline oxides' values were calculated beforehand in our DFT code, with the same PAW files. A threshold shift is the vacuum step of a blank, which is the same stack with a layer of HfO₂, less this stack's. The learned potential is poor for open 4f shells, so it melted Lu in place of Tm, and only the DFT relaxation tells the two apart. There Tm is trivalent, with its 4f electrons held in the core, so their levels are left out of the gap. The blank's layer has as many cations as this one. What HSE06 adds to the blank is taken from a blank with eight. No cell was tested for whether bonds still join the silica to the hafnia.", "check_against_measurements": "At this dose the method failed its check. With La, Al and Y, mean shifts from the blank were 0.37 V off, where predicting no shift gives 0.29, though the three came out in the measured order. From the stack with no layer, which wasn't the check's zero, they were 0.20 V off. The measured values were interpolated or scaled from other doses, and the other elements and quantities are unchecked at this one. No measured shift was compared for Nb. No measured shift was compared for Tm.", "limits": "There is no silicon channel, gate metal or fixed charge, and the layer was put at the interface by hand. The potentials have no explicit long-range electrostatics. PET-MAD's energies favour large dipoles more than r²SCAN's do, so it probably exaggerates differences between layers. The slab's free faces can set its gap. The melt's height is fixed by an assumed volume for each oxide, which the added thickness mostly repeats.", "note": "This is one small glass. Its step scatters from glass to glass by 0.6 to 1.2 V, depending on the layer, so only the mean of many is a prediction. A state's shares are as our DFT code divides it among the atoms, and another division would give other shares.", "caution": "Some of these results are doubtful; see the notes after them.", "zero_of_the_shifts": "The blank only adds HfO₂ to HfO₂, which should shift nothing, yet its vacuum step lies 0.41 ± 0.05 V from that of the stack with no layer, for an unknown cause. So the zero of these shifts is unsure by about that much, and those from the blank were mostly more negative than the measured ones. This layer's mean shift is negative from the blank and positive from the stack with no layer, so the calculation doesn't show which way it moves a threshold.", "threshold_shift_of_all_cells_V": {"mean": -0.107, "standard_error": 0.078, "cells": 128, "mean_from_the_stack_with_no_layer": 0.303}, "r2SCAN": {"vacuum_step_hafnia_less_silica_eV": -1.772, "slab_gap_eV": 3.028, "highest_filled_state_shares": {"Si": 0.03, "O": 0.95, "Hf": 0.0, "Nb": 0.0, "Tm": 0.02}, "lowest_empty_state_shares": {"Si": 0.01, "O": 0.32, "Hf": 0.04, "Nb": 0.62, "Tm": 0.01}, "threshold_shift_V": -0.141, "largest_force_left_eV_per_angstrom": 0.18, "dopants": {"Nb": {"effective_coordination_number": 4.26, "oxygen_bond_angstrom": 1.891, "share_of_its_oxygens_on_Si": 0.23, "share_of_its_oxygens_on_Hf": 0.23}, "Tm": {"effective_coordination_number": 4.93, "oxygen_bond_angstrom": 2.195, "share_of_its_oxygens_on_Si": 0.31, "share_of_its_oxygens_on_Hf": 0.35}}, "Si_O_Si_bridges": 42, "oxygens_on_one_Si": 12, "O_O_bonds": 0}, "structure_from_the_learned_potentials": {"cell_angstrom": [10.5, 10.5, 31.0], "elements": "Si O Si O O O O O O Si O O O O Si Si O Si O Si O O O O Si O Si Si O O Si O O Si Si Si O O O Si O Si O O O Si Si Si Si O O O O O O O O O O O Si Si O O Si O O Si O O O O O O O Hf Hf O O Hf O O O Hf O O Hf O Hf O O Hf O Hf O O Hf Hf O O Hf O O Hf O O O O Hf Hf Hf O O O O O Hf O Hf O O O O O O O O Hf Hf O O O Hf Hf Hf O O O O O O Hf Hf O O Nb O O O Nb O O O O O O O Tm O O O O O Tm O O Tm O Tm Nb Tm Tm O Nb Nb O Nb O O O", "tags": "000101000011010100011110011110011111011001010010000110010001110111100011112121111121212121212111112212112121222211122122222112111221221212221222111111111111111111111111111111111111", "positions_angstrom": [[9.522, 5.212, 6.47], [1.116, 10.161, 7.681], [8.882, 2.516, 6.464], [1.913, 9.602, 11.69], [2.77, 6.05, 5.638], [5.8, 3.338, 13.449], [8.828, 3.955, 5.686], [6.67, 3.954, 9.036], [2.35, 8.626, 5.756], [1.227, 9.735, 6.091], [7.221, 7.328, 17.532], [9.151, 4.91, 13.164], [7.623, 1.512, 6.196], [4.672, 8.044, 10.321], [9.323, 7.994, 6.41], [3.37, 4.381, 9.209], [2.025, 3.406, 5.375], [4.542, 7.228, 8.921], [2.175, 1.933, 7.426], [2.864, 0.297, 11.12], [8.27, 2.525, 12.591], [0.749, 1.829, 9.554], [2.344, 1.768, 11.592], [5.944, 7.46, 8.102], [6.15, 8.318, 6.722], [4.394, 0.111, 11.558], [7.314, 3.84, 16.891], [9.874, 8.229, 9.48], [2.827, 0.257, 9.497], [8.635, 5.38, 7.838], [1.447, 2.0, 5.969], [6.974, 10.302, 10.627], [6.206, 2.314, 10.99], [5.926, 10.258, 11.895], [9.598, 3.38, 12.891], [1.34, 2.768, 10.762], [1.71, 0.561, 5.248], [4.253, 3.068, 9.473], [6.47, 0.77, 13.023], [3.375, 7.465, 6.206], [9.518, 6.581, 5.628], [6.667, 2.348, 12.555], [7.717, 8.217, 6.302], [4.205, 5.735, 9.519], [3.365, 7.484, 7.832], [2.111, 4.739, 6.352], [0.679, 8.614, 12.086], [8.258, 4.146, 8.813], [6.875, 0.624, 7.363], [3.033, 4.495, 7.647], [9.944, 7.774, 7.916], [2.637, 5.268, 14.551], [0.178, 3.27, 11.714], [5.924, 9.937, 6.815], [8.842, 2.826, 8.061], [9.814, 9.851, 9.827], [4.935, 7.755, 5.751], [0.576, 4.932, 6.85], [10.242, 9.147, 5.722], [0.238, 7.638, 10.736], [8.162, 9.802, 9.703], [5.805, 2.686, 9.478], [5.98, 1.523, 8.355], [8.243, 8.098, 9.883], [5.277, 7.464, 11.749], [8.75, 4.701, 10.256], [8.642, 1.718, 17.466], [1.67, 0.915, 8.578], [10.326, 1.927, 6.092], [8.086, 10.448, 8.208], [2.075, 4.102, 10.157], [9.943, 9.279, 12.81], [3.15, 1.107, 19.882], [8.446, 1.098, 22.125], [1.461, 4.634, 25.747], [3.228, 2.444, 21.541], [8.466, 6.079, 24.217], [3.58, 9.165, 20.661], [8.564, 8.809, 21.892], [10.135, 7.578, 21.465], [1.801, 5.268, 17.88], [1.591, 1.016, 22.042], [6.709, 2.243, 23.741], [10.241, 2.54, 21.568], [1.454, 2.19, 25.685], [8.031, 9.759, 18.492], [3.21, 3.486, 25.324], [4.975, 6.576, 22.057], [6.711, 3.493, 25.328], [1.297, 6.291, 21.921], [4.964, 9.885, 25.744], [4.977, 5.091, 20.346], [10.208, 7.486, 23.726], [1.454, 10.268, 20.347], [6.44, 9.133, 20.627], [1.31, 8.786, 21.685], [8.487, 10.317, 20.531], [5.03, 10.474, 20.24], [6.714, 10.213, 23.931], [8.467, 9.891, 25.742], [6.712, 2.509, 21.608], [3.214, 4.957, 23.932], [6.556, 3.772, 20.013], [6.876, 7.512, 21.676], [10.21, 10.212, 23.92], [6.725, 6.278, 20.143], [3.209, 2.236, 23.736], [10.246, 0.985, 20.234], [4.964, 0.828, 24.222], [10.214, 8.74, 25.31], [1.462, 0.824, 24.209], [10.203, 2.24, 23.73], [4.951, 5.471, 18.222], [3.477, 3.635, 19.719], [8.432, 3.58, 21.738], [8.462, 2.198, 25.693], [4.964, 6.076, 24.22], [1.33, 7.493, 13.124], [3.215, 8.738, 25.314], [6.724, 7.491, 23.735], [3.217, 7.484, 23.731], [3.216, 10.209, 23.923], [4.958, 4.637, 25.752], [10.075, 8.998, 19.817], [4.972, 1.064, 21.975], [1.463, 7.443, 25.68], [4.896, 3.673, 21.892], [3.022, 7.538, 21.643], [8.361, 4.856, 20.053], [8.474, 7.447, 25.692], [6.713, 4.964, 23.938], [9.603, 6.57, 19.606], [8.462, 0.832, 24.215], [1.463, 6.071, 24.213], [9.026, 7.984, 18.161], [4.957, 2.194, 25.698], [8.533, 6.252, 22.028], [4.969, 7.444, 25.69], [8.463, 4.641, 25.749], [10.213, 4.958, 23.928], [6.544, 5.085, 16.04], [6.719, 8.741, 25.32], [10.209, 3.487, 25.32], [1.465, 9.885, 25.735], [5.982, 8.754, 12.468], [1.673, 4.422, 16.322], [3.209, 0.682, 16.651], [9.52, 7.878, 16.289], [3.538, 3.566, 16.259], [7.088, 0.644, 17.478], [6.205, 2.65, 17.183], [10.334, 2.746, 14.201], [0.252, 5.315, 15.62], [8.141, 4.579, 18.045], [7.169, 10.294, 15.914], [2.493, 8.444, 15.482], [8.372, 3.476, 15.684], [4.051, 2.313, 17.935], [5.25, 0.434, 18.252], [4.007, 7.115, 12.742], [8.209, 7.274, 13.798], [1.82, 9.453, 18.416], [9.958, 0.327, 15.504], [1.577, 4.918, 20.021], [0.905, 2.718, 16.822], [4.619, 6.65, 15.382], [8.769, 5.81, 15.13], [6.274, 6.249, 11.648], [8.336, 6.252, 11.668], [9.859, 2.062, 15.925], [4.796, 4.471, 14.834], [8.801, 9.136, 14.603], [4.5, 8.361, 17.55], [5.504, 6.761, 17.109], [3.007, 9.446, 17.038], [10.179, 3.888, 20.003], [2.831, 7.071, 14.172], [1.565, 3.529, 21.692], [3.266, 6.281, 20.167], [6.908, 1.135, 20.08]]}, "structure_after_r2SCAN": {"cell_angstrom": [10.5, 10.5, 31.0], "elements": "Si O Si O O O O O O Si O O O O Si Si O Si O Si O O O O Si O Si Si O O Si O O Si Si Si O O O Si O Si O O O Si Si Si Si O O O O O O O O O O O Si Si O O Si O O Si O O O O O O O Hf Hf O O Hf O O O Hf O O Hf O Hf O O Hf O Hf O O Hf Hf O O Hf O O Hf O O O O Hf Hf Hf O O O O O Hf O Hf O O O O O O O O Hf Hf O O O Hf Hf Hf O O O O O O Hf Hf O O Nb O O O Nb O O O O O O O Tm O O O O O Tm O O Tm O Tm Nb Tm Tm O Nb Nb O Nb O O O", "tags": "000101000011010100011110011110011111011001010010000110010001110111100011112121111121212121212111112212112121222211122122222112111221221212221222111111111111111111111111111111111111", "positions_angstrom": [[9.522, 5.212, 6.47], [1.116, 10.161, 7.681], [8.882, 2.516, 6.464], [1.968, 9.655, 11.677], [2.77, 6.05, 5.638], [6.037, 3.22, 13.283], [8.828, 3.955, 5.686], [6.67, 3.954, 9.036], [2.35, 8.626, 5.756], [1.227, 9.735, 6.091], [7.438, 6.739, 16.918], [9.08, 4.698, 13.155], [7.623, 1.512, 6.196], [4.642, 8.05, 10.315], [9.323, 7.994, 6.41], [3.408, 4.379, 9.197], [2.025, 3.406, 5.375], [4.542, 7.228, 8.921], [2.175, 1.933, 7.426], [2.928, 0.323, 11.087], [8.492, 2.24, 12.479], [0.776, 1.828, 9.577], [2.446, 1.806, 11.559], [5.944, 7.46, 8.102], [6.15, 8.318, 6.722], [4.447, 0.12, 11.536], [7.244, 3.362, 16.573], [9.954, 8.255, 9.451], [2.856, 0.264, 9.468], [8.635, 5.38, 7.838], [1.447, 2.0, 5.969], [6.974, 10.148, 10.606], [6.372, 2.192, 10.906], [5.941, 10.149, 11.875], [9.7, 3.231, 12.896], [1.406, 2.786, 10.747], [1.71, 0.561, 5.248], [4.295, 3.076, 9.519], [6.584, 0.637, 12.968], [3.375, 7.465, 6.206], [9.518, 6.581, 5.628], [6.879, 2.177, 12.447], [7.717, 8.217, 6.302], [4.238, 5.731, 9.506], [3.365, 7.484, 7.832], [2.111, 4.739, 6.352], [0.806, 8.564, 11.957], [8.258, 4.146, 8.813], [6.875, 0.624, 7.363], [3.033, 4.495, 7.647], [9.944, 7.774, 7.916], [2.476, 5.141, 14.388], [0.308, 3.314, 11.748], [5.924, 9.937, 6.815], [8.842, 2.826, 8.061], [9.842, 9.87, 9.802], [4.935, 7.755, 5.751], [0.576, 4.932, 6.85], [10.242, 9.147, 5.722], [0.459, 7.649, 10.567], [8.194, 9.752, 9.68], [5.842, 2.669, 9.475], [5.98, 1.523, 8.355], [8.346, 8.059, 9.884], [5.322, 7.365, 11.663], [8.829, 4.605, 10.242], [8.637, 1.248, 17.323], [1.67, 0.915, 8.578], [10.326, 1.927, 6.092], [8.086, 10.448, 8.208], [2.11, 4.122, 10.135], [9.966, 9.079, 12.612], [3.141, 0.725, 19.534], [8.372, 0.629, 21.714], [1.444, 4.16, 25.347], [3.196, 2.031, 21.175], [8.449, 5.605, 23.817], [3.541, 8.766, 20.348], [8.566, 8.338, 21.451], [10.144, 7.116, 21.078], [1.881, 5.043, 17.552], [1.569, 0.57, 21.66], [6.692, 1.77, 23.341], [10.224, 2.094, 21.178], [1.437, 1.717, 25.284], [7.93, 9.214, 18.181], [3.192, 3.013, 24.923], [4.977, 6.113, 21.66], [6.694, 3.02, 24.928], [1.296, 5.838, 21.548], [4.947, 9.411, 25.344], [4.95, 4.672, 19.973], [10.19, 7.012, 23.326], [1.457, 9.837, 19.973], [6.371, 8.745, 20.378], [1.292, 8.335, 21.299], [8.479, 9.866, 20.135], [4.974, 10.042, 19.877], [6.697, 9.74, 23.53], [8.449, 9.417, 25.341], [6.682, 2.057, 21.212], [3.197, 4.484, 23.532], [6.546, 3.367, 19.68], [6.856, 7.07, 21.273], [10.193, 9.739, 23.52], [6.722, 5.917, 19.672], [3.191, 1.762, 23.336], [10.223, 0.541, 19.861], [4.947, 0.354, 23.821], [10.196, 8.266, 24.91], [1.444, 0.351, 23.809], [10.185, 1.766, 23.33], [4.966, 4.942, 17.89], [3.414, 3.26, 19.391], [8.412, 3.116, 21.365], [8.445, 1.724, 25.293], [4.947, 5.602, 23.82], [1.477, 7.446, 12.963], [3.198, 8.265, 24.914], [6.707, 7.018, 23.335], [3.2, 7.011, 23.331], [3.198, 9.736, 23.523], [4.941, 4.163, 25.352], [10.123, 8.585, 19.42], [4.965, 0.628, 21.596], [1.446, 6.969, 25.279], [4.875, 3.232, 21.522], [3.008, 7.107, 21.267], [8.36, 4.417, 19.697], [8.456, 6.974, 25.292], [6.696, 4.49, 23.538], [9.687, 6.101, 19.248], [8.444, 0.358, 23.815], [1.446, 5.597, 23.813], [9.097, 7.572, 17.818], [4.939, 1.72, 25.297], [8.51, 5.786, 21.62], [4.952, 6.97, 25.29], [8.446, 4.168, 25.348], [10.195, 4.484, 23.527], [6.466, 4.569, 15.728], [6.702, 8.267, 24.92], [10.192, 3.014, 24.919], [1.447, 9.411, 25.334], [5.886, 8.659, 12.492], [1.584, 4.159, 16.048], [3.189, 0.482, 16.269], [9.706, 7.694, 16.021], [3.468, 3.28, 15.897], [7.062, 0.252, 17.251], [6.156, 2.177, 16.952], [10.513, 2.61, 14.179], [0.016, 4.964, 15.612], [8.108, 4.111, 17.7], [7.174, 9.977, 15.658], [2.857, 8.295, 15.283], [8.299, 2.896, 15.421], [3.973, 2.044, 17.548], [5.067, -0.112, 17.826], [4.118, 6.732, 12.594], [8.198, 7.085, 13.683], [2.013, 9.153, 18.063], [10.068, 0.093, 15.296], [1.534, 4.518, 19.645], [0.941, 2.448, 16.775], [4.686, 6.31, 15.17], [8.569, 5.608, 15.078], [6.411, 6.261, 11.402], [8.451, 6.171, 11.635], [9.918, 1.777, 15.833], [4.69, 4.212, 14.466], [8.852, 8.941, 14.414], [4.694, 7.866, 17.402], [5.576, 6.315, 16.863], [3.351, 9.29, 16.849], [10.15, 3.428, 19.621], [2.923, 6.9, 14.016], [1.522, 3.097, 21.325], [3.251, 5.883, 19.791], [6.85, 0.692, 19.596]]}, "notes_on_the_results": {"known_limit": "Where our DFT code holds a lanthanide's 4f shell in the core, it uses pslibrary's PAW files with an added f projector. That projector was set by agreement with VASP, so a repeat in VASP isn't wholly independent. "}, "run_times": ["melt and quench of 2 cells with the learned potential PET-MAD, 64 runs (180 atoms): 2,581 to 5,042 s each on 4 vCPUs (AMD EPYC, Intel Xeon).", "r²SCAN relaxation in our DFT code, 128 runs (180 atoms): 157 to 736 s each on 16 vCPUs (AMD EPYC, Intel Xeon).", "HSE06 single point in our DFT code, 4 runs (180 atoms): 952 to 1,019 s each on 16 vCPUs (AMD EPYC)."]}